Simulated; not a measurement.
{"formula": "ZrSnGe2O7", "space_group": "C2", "property": "band gap under pressure", "method": {"name": "r²SCAN, from cells of slightly less and more volume with the shape and atoms relaxed, at 0 K", "program": "dft", "known_error": "In our tests of r²SCAN on nine mostly stiff crystals without moments, the gap's dE/d ln V was on average 1.0 eV from the measured one and its dE/dP 7 meV per GPa, though a soft crystal's error per GPa can be many times that."}, "notes": ["The slopes leave out spin–orbit coupling, which can change them.", "The remaining notes are on the crystal's structure and ground state.", "The gap in r²SCAN is typically 20 to 30% too narrow, by our tests."], "caution": "Some of these results are doubtful; see the notes after them.", "values": {"gap_slope_with_pressure_meV_per_GPa": -5.9, "gap_slope_with_log_volume_eV": 0.5, "least_direct_gap_slope_with_log_volume_eV": -0.6, "hydrostatic_bulk_modulus_GPa": 84.5}, "structure": {"cell": {"a": 7.2, "b": 8.723, "c": 4.869, "beta": 100.3}, "sites": [["Zr", "2a", 0, 0, 0], ["Sn", "2a", 0, 0.4004, 0], ["Ge", "4c", 0.2196, 0.6837, 0.432], ["O", "2b", 0, 0.6179, 0.5], ["O", "4c", 0.1255, 0.1995, 0.2478], ["O", "4c", 0.1892, 0.849, 0.2248], ["O", "4c", 0.1984, 0.0336, 0.7517]], "relaxed_in": "r²SCAN", "starting_structure": "a calculated one from the Open Quantum Materials Database"}, "ground_state": {"method": "r²SCAN", "program": "dft", "energy_above_hull_meV_per_atom": 94, "band_gap_eV": 3.34, "band_gap_with_spin_orbit_eV": 3.3, "magnetic_order": "none"}, "notes_on_the_results": {"notes": ["With 2% less and more volume (steps of 0.02 in ln V), and the shape and atoms relaxed, the pressure changes by +1.65 and −1.73 GPa, which is a bulk modulus of 84.5 GPa. Each 1% of volume changes a by 0.22%, b by 0.73% and c by 0.09%, and the angles too.", "The r²SCAN gap changes by −14 meV when squeezed and by +6 meV when stretched, so dE/d ln V is 0.50 eV and dE/dP is −5.9 meV per GPa. The two sides differ, so that slope is rough.", "The least direct gap changes by +10 meV when squeezed and by −14 meV when stretched, so its dE/d ln V is −0.60 eV and its dE/dP is 7.1 meV per GPa.", "Its elastic constants didn't settle whether the structure is mechanically stable, and these results are for it with its symmetry kept.", "A slope of under 1 eV in the volume is within the method's error, so even its sign is unsure."]}, "run_times": {"this_property": ["r²SCAN relaxation in a fixed cell, 9 runs (11 atoms, 288 k-points): from 11 s (3 steps) to 28 s (5 steps) on 16 vCPUs (AMD EPYC), summing to 2.8 min.", "r²SCAN single point with band energies, 3 runs (11 atoms): from 17 s (64 k-points, bands at 46 k-points) to 19 s (60 k-points, bands at 68 k-points) on 4 vCPUs (AMD EPYC), summing to 55 s.", "Together these used 49 vCPU-minutes."]}}